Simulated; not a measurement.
{"material": "amorphous SiO₂/largely crystalline HfO₂ with an oxide layer of 75% Y and 25% Tl", "family": "dipole layers between amorphous silica and largely crystalline hafnia", "design": {"dopant": "Tl", "codopant": "Y", "share": 75}, "added_cations_1e14_per_cm2": {"Tl": 1.81, "Y": 5.44}, "method": "Learned potentials made this structure. NEP89 quenched the two films, and PET-MAD relaxed them, and then, with every mass set to 25 u, melted the middle of the stack at 5000 K, held it at 3200 K for 4.5 ps, cooled it to 1400 K in 9 ps and then to 100 K, and relaxed it. r²SCAN at 500 eV (PAW, Γ point, dipole correction) then relaxed it for up to 12 steps, towards 0.12 eV/Å. Atoms tagged 0 stayed where the potentials put them, and those tagged 2 moved as one body. The undoped stacks' and crystalline oxides' values were calculated beforehand in the DFT code, with the same PAW files. A threshold shift is the vacuum step of a blank, which is the same stack with a layer of HfO₂, less this stack's.", "check_against_measurements": "This method missed its check: for six elements, differences between mean shifts were 0.32 V off, where 0.25 was allowed and predicting no change gives 0.44. That supports a large change's direction, and not its size. The other quantities are unchecked. No measured shift was compared for Tl. Measured with Y alone, in other stacks: −0.14 V for 0.1 nm of its oxide, and −0.22 V for 0.7 nm (Zheng et al., IEEE Transactions on Electron Devices, 2022).", "limits": "There is no silicon channel, gate metal or fixed charge, and the layer was put at the interface by hand. The potentials have no explicit long-range electrostatics. PET-MAD's energies favour large dipoles more than r²SCAN's do, so it probably exaggerates differences between layers. The slab's free faces can set its gap. The melt's height is fixed by an assumed volume for each oxide, which the added thickness mostly repeats.", "note": "This is one small glass. Its step scatters from glass to glass by 0.6 to 1.2 V, depending on the layer, so only the mean of many is a prediction. A state's shares are as the DFT code divides it among the atoms, and another division would give other shares.", "zero_of_the_shifts": "The blank only adds HfO₂ to HfO₂, which should shift nothing, yet its vacuum step lies 0.26 ± 0.05 V from that of the stack with no layer, for an unknown cause. So the zero of these shifts is unsure by about that much, and those from the blank were mostly more negative than the measured ones.", "threshold_shift_of_all_cells_V": {"mean": -0.614, "standard_error": 0.071, "cells": 126, "mean_from_the_stack_with_no_layer": -0.345}, "r2SCAN": {"vacuum_step_hafnia_less_silica_eV": -0.866, "slab_gap_eV": 3.322, "highest_filled_state_shares": {"Si": 0.04, "O": 0.65, "Hf": 0.0, "Y": 0.01, "Tl": 0.3}, "lowest_empty_state_shares": {"Si": 0.0, "O": 0.4, "Hf": 0.6, "Y": 0.0, "Tl": 0.0}, "threshold_shift_V": -1.109, "largest_force_left_eV_per_angstrom": 0.228, "dopants": {"Tl": {"effective_coordination_number": 8.43, "oxygen_bond_angstrom": 2.97, "share_of_its_oxygens_on_Si": 1.0, "share_of_its_oxygens_on_Hf": 0.0}, "Y": {"effective_coordination_number": 5.28, "oxygen_bond_angstrom": 2.27, "share_of_its_oxygens_on_Si": 0.62, "share_of_its_oxygens_on_Hf": 0.46}}, "Si_O_Si_bridges": 40, "oxygens_on_one_Si": 16, "O_O_bonds": 0}, "structure_from_the_learned_potentials": {"cell_angstrom": [10.5, 10.5, 29.0], "elements": "Si Si O O O Si O Si Si O O Si O O Si O O O O O O Si O O Si Si Si Si O O O Si O O O O Si O Si O O O O O Si O O O Si O O Si O Si O O Si O O O Si O Si O O O O O Si O Si O O O O Hf O Hf O Hf O O Hf O Hf Hf O O Hf O O O Hf O Hf O Hf O O O Hf O Hf O Hf Hf O Hf O O O O O O O O O O O O Hf O O O O Hf Hf O O Hf O O O Hf Hf Hf O Hf O O Hf O O O O Y O O Y Y Tl O Y O Y Y O Tl O O O O", "tags": "011011000100011110110110101111011001110111111100100100111010000011000100212111112222122221121212211111221112212111212121221212121222212221112211111111111111111111", "positions_angstrom": [[5.265, 9.789, 6.149], [7.486, 5.802, 9.184], [10.465, 7.581, 11.946], [4.364, 3.748, 6.554], [8.628, 5.459, 10.275], [4.588, 1.69, 16.613], [2.082, 4.79, 7.205], [4.171, 7.804, 8.163], [0.012, 1.104, 6.876], [3.149, 9.68, 11.798], [4.382, 6.175, 7.882], [0.307, 8.926, 5.885], [2.952, 1.602, 7.359], [9.733, 1.111, 14.304], [9.38, 8.612, 11.351], [8.488, 3.908, 13.849], [6.135, 6.245, 12.653], [5.263, 8.869, 7.527], [10.261, 4.404, 11.768], [9.767, 10.11, 11.928], [6.665, 4.502, 8.675], [2.861, 9.385, 10.247], [1.77, 2.906, 9.129], [0.81, 10.486, 5.988], [0.024, 0.046, 13.361], [8.231, 9.89, 6.122], [1.308, 7.266, 11.114], [6.581, 7.409, 11.575], [3.096, 1.389, 16.051], [1.518, 0.825, 13.103], [0.596, 0.721, 8.374], [5.509, 5.193, 13.746], [0.699, 3.6, 14.028], [3.448, 6.298, 5.513], [4.139, 8.991, 5.223], [8.002, 8.069, 11.97], [3.083, 0.379, 12.908], [6.092, 2.673, 10.883], [2.056, 1.378, 8.692], [2.536, 6.966, 12.049], [9.237, 8.46, 9.715], [3.582, 9.951, 14.126], [6.557, 6.861, 10.03], [5.501, 3.674, 13.239], [10.175, 5.014, 10.243], [6.66, 1.341, 13.116], [1.498, 8.148, 5.094], [10.365, 4.466, 8.681], [9.988, 4.446, 13.425], [6.758, 9.815, 5.463], [2.825, 8.132, 7.304], [5.541, 3.596, 9.583], [8.307, 6.558, 7.974], [2.994, 7.885, 5.697], [3.986, 8.383, 9.648], [2.87, 0.38, 9.641], [5.606, 2.289, 12.404], [8.932, 0.849, 6.513], [1.481, 8.59, 10.144], [9.318, 9.075, 5.195], [3.603, 5.219, 6.774], [0.397, 2.699, 6.766], [4.455, 2.186, 7.161], [5.073, 0.924, 6.324], [4.312, 4.437, 10.028], [0.929, 6.04, 10.142], [5.297, 2.321, 8.56], [10.45, 8.149, 7.303], [1.056, 3.74, 7.874], [5.538, 8.58, 11.812], [9.045, 8.014, 8.132], [8.076, 9.159, 7.555], [2.185, 5.674, 23.847], [3.638, 9.799, 18.101], [9.181, 5.674, 23.843], [9.25, 8.544, 18.271], [5.466, 0.412, 16.19], [3.908, 6.067, 19.762], [3.973, 5.65, 14.005], [7.611, 0.435, 19.719], [9.174, 2.865, 23.902], [2.18, 0.424, 23.853], [0.432, 1.716, 23.48], [0.436, 0.462, 21.897], [9.242, 3.223, 18.505], [9.188, 9.553, 22.383], [9.186, 0.425, 23.854], [0.431, 3.188, 22.094], [3.933, 6.964, 23.479], [5.436, 3.07, 16.354], [5.685, 7.019, 19.828], [5.682, 8.114, 23.906], [7.32, 5.959, 19.871], [5.678, 0.424, 23.839], [2.107, 8.403, 18.432], [7.441, 0.457, 21.896], [2.184, 4.302, 22.375], [9.088, 4.551, 20.216], [2.165, 4.606, 20.19], [9.358, 1.739, 19.886], [5.866, 3.536, 18.382], [5.711, 10.278, 20.208], [9.178, 4.299, 22.377], [7.419, 5.71, 21.897], [0.368, 5.987, 19.771], [3.853, 0.445, 19.722], [2.267, 1.807, 19.759], [5.676, 4.304, 22.379], [2.185, 2.866, 23.903], [8.983, 7.091, 19.666], [2.183, 8.116, 23.905], [2.128, 8.499, 16.31], [2.17, 9.766, 20.207], [7.272, 2.206, 18.728], [7.437, 8.434, 22.094], [7.783, 9.838, 18.107], [5.678, 5.672, 23.857], [9.265, 9.732, 20.251], [3.921, 0.455, 21.891], [2.296, 4.02, 16.532], [5.684, 9.545, 22.376], [5.676, 2.864, 23.903], [9.972, 5.868, 14.301], [3.934, 8.43, 22.086], [8.901, 7.486, 16.533], [3.928, 1.715, 23.473], [2.112, 3.472, 18.473], [3.93, 3.178, 22.078], [5.791, 4.409, 20.243], [7.432, 6.963, 23.481], [0.436, 8.434, 22.084], [0.437, 5.711, 21.892], [7.426, 3.184, 22.084], [0.525, 0.648, 19.676], [0.436, 6.968, 23.475], [2.185, 9.552, 22.377], [3.937, 5.707, 21.895], [3.935, 9.477, 16.064], [0.516, 2.102, 17.93], [3.563, 7.008, 17.979], [7.428, 1.718, 23.475], [9.188, 8.114, 23.906], [0.342, 4.551, 18.385], [7.347, 4.944, 18.048], [0.288, 9.228, 14.199], [4.092, 7.862, 13.223], [2.126, 7.115, 20.073], [4.054, 4.559, 18.345], [3.993, 5.662, 16.266], [0.308, 7.592, 15.438], [6.561, 10.471, 10.107], [4.673, 7.817, 15.419], [8.266, 5.373, 15.817], [4.469, 1.881, 18.308], [7.835, 2.054, 14.781], [1.098, 2.336, 15.606], [4.08, 1.585, 12.465], [2.72, 4.166, 11.809], [6.206, 5.365, 15.201], [0.496, 7.191, 18.076], [0.404, 9.773, 18.186], [8.859, 3.267, 16.498]]}, "structure_after_r2SCAN": {"cell_angstrom": [10.5, 10.5, 29.0], "elements": "Si Si O O O Si O Si Si O O Si O O Si O O O O O O Si O O Si Si Si Si O O O Si O O O O Si O Si O O O O O Si O O O Si O O Si O Si O O Si O O O Si O Si O O O O O Si O Si O O O O Hf O Hf O Hf O O Hf O Hf Hf O O Hf O O O Hf O Hf O Hf O O O Hf O Hf O Hf Hf O Hf O O O O O O O O O O O O Hf O O O O Hf Hf O O Hf O O O Hf Hf Hf O Hf O O Hf O O O O Y O O Y Y Tl O Y O Y Y O Tl O O O O", "tags": "011011000100011110110110101111011001110111111100100100111010000011000100212111112222122221121212211111221112212111212121221212121222212221112211111111111111111111", "positions_angstrom": [[5.265, 9.789, 6.149], [7.52, 5.782, 9.18], [10.164, 7.473, 11.95], [4.364, 3.748, 6.554], [8.667, 5.442, 10.268], [5.268, 1.552, 16.404], [2.082, 4.79, 7.205], [4.171, 7.804, 8.163], [0.012, 1.104, 6.876], [3.325, 9.652, 11.816], [4.382, 6.175, 7.882], [0.307, 8.926, 5.885], [2.952, 1.602, 7.359], [10.09, 0.85, 14.4], [9.372, 8.711, 11.307], [8.688, 3.63, 13.788], [6.866, 6.009, 12.516], [5.263, 8.869, 7.527], [10.267, 4.052, 11.599], [10.03, 10.08, 11.951], [6.665, 4.502, 8.675], [2.845, 9.339, 10.318], [1.784, 2.909, 9.124], [0.81, 10.486, 5.988], [0.379, -0.094, 13.363], [8.231, 9.89, 6.122], [1.141, 7.165, 11.396], [6.697, 7.324, 11.563], [3.71, 1.577, 16.024], [1.838, 0.812, 13.155], [0.596, 0.721, 8.374], [5.964, 5.146, 13.567], [0.902, 3.353, 13.793], [3.448, 6.298, 5.513], [4.139, 8.991, 5.223], [7.854, 8.469, 11.786], [3.394, 0.359, 12.911], [6.336, 2.594, 10.791], [2.056, 1.378, 8.692], [2.097, 6.86, 12.627], [9.32, 8.522, 9.673], [3.915, 9.973, 14.148], [6.638, 6.897, 9.976], [5.786, 3.608, 13.133], [10.191, 4.931, 10.242], [6.978, 1.247, 13.021], [1.498, 8.148, 5.094], [10.365, 4.466, 8.681], [10.138, 4.148, 13.249], [6.758, 9.815, 5.463], [2.825, 8.132, 7.304], [5.641, 3.549, 9.606], [8.307, 6.558, 7.974], [2.994, 7.885, 5.697], [3.94, 8.36, 9.643], [2.776, 0.316, 9.665], [5.936, 2.224, 12.339], [8.932, 0.849, 6.513], [1.512, 8.475, 10.466], [9.318, 9.075, 5.195], [3.603, 5.219, 6.774], [0.397, 2.699, 6.766], [4.455, 2.186, 7.161], [5.073, 0.924, 6.324], [4.46, 4.394, 10.154], [0.955, 5.958, 10.341], [5.297, 2.321, 8.56], [10.45, 8.149, 7.303], [1.056, 3.74, 7.874], [5.386, 8.138, 11.863], [9.045, 8.014, 8.132], [8.076, 9.159, 7.555], [2.904, 5.45, 23.536], [4.235, 9.627, 17.759], [9.9, 5.45, 23.533], [9.979, 8.351, 17.918], [6.096, 0.269, 15.847], [4.654, 5.816, 19.482], [4.425, 5.668, 13.698], [8.329, 0.227, 19.41], [9.893, 2.64, 23.592], [2.898, 0.199, 23.542], [1.151, 1.491, 23.17], [1.155, 0.238, 21.587], [9.945, 3.0, 18.266], [9.906, 9.329, 22.073], [9.904, 0.201, 23.544], [1.15, 2.964, 21.784], [4.652, 6.74, 23.169], [6.312, 2.777, 16.101], [6.397, 6.833, 19.63], [6.401, 7.89, 23.596], [8.028, 5.806, 19.594], [6.397, 0.199, 23.529], [2.811, 8.119, 18.145], [8.159, 0.232, 21.586], [2.902, 4.077, 22.065], [9.774, 4.36, 19.928], [2.924, 4.346, 19.865], [10.083, 1.497, 19.621], [6.574, 3.382, 18.1], [6.43, 10.033, 19.884], [9.897, 4.075, 22.067], [8.138, 5.486, 21.586], [1.048, 5.767, 19.476], [4.562, 0.211, 19.424], [2.99, 1.564, 19.383], [6.395, 4.079, 22.069], [2.904, 2.642, 23.593], [9.692, 6.903, 19.339], [2.902, 7.892, 23.595], [2.973, 7.787, 15.823], [2.882, 9.518, 19.899], [7.973, 2.062, 18.552], [8.156, 8.21, 21.784], [8.551, 9.711, 17.746], [6.397, 5.448, 23.547], [9.985, 9.501, 19.917], [4.64, 0.23, 21.581], [2.746, 4.063, 16.206], [6.402, 9.321, 22.066], [6.394, 2.64, 23.593], [10.214, 5.608, 14.016], [4.653, 8.206, 21.776], [9.578, 7.234, 16.254], [4.647, 1.49, 23.162], [2.824, 3.27, 18.094], [4.649, 2.954, 21.768], [6.42, 4.241, 19.94], [8.151, 6.739, 23.171], [1.155, 8.21, 21.774], [1.156, 5.487, 21.582], [8.144, 2.96, 21.774], [1.247, 0.413, 19.341], [1.154, 6.743, 23.164], [2.903, 9.328, 22.067], [4.656, 5.483, 21.585], [4.735, 9.258, 15.836], [1.172, 1.886, 17.651], [4.43, 6.934, 17.805], [8.147, 1.493, 23.165], [9.907, 7.89, 23.596], [1.04, 4.312, 18.154], [7.98, 4.824, 17.788], [0.858, 9.053, 14.038], [3.948, 7.787, 13.295], [2.831, 6.866, 19.765], [4.727, 4.369, 17.94], [4.374, 5.706, 16.006], [0.906, 7.197, 14.992], [6.416, 10.306, 10.096], [5.494, 7.743, 15.051], [8.652, 5.198, 15.604], [5.301, 1.65, 18.094], [8.126, 1.758, 14.8], [1.52, 2.226, 15.381], [4.394, 1.52, 12.399], [2.894, 4.075, 11.902], [6.535, 5.247, 15.082], [1.207, 6.956, 17.778], [1.165, 9.535, 17.826], [9.482, 3.091, 16.308]]}, "run_times": ["melt and quench of 2 cells with the learned potential PET-MAD, 64 runs (162 atoms): 1,993 to 5,493 s each on 4 vCPUs (AMD EPYC, Intel Xeon).", "r²SCAN relaxation, 126 runs (162 atoms): 98 to 1,571 s each on 16 vCPUs (AMD EPYC, Intel Xeon).", "HSE06 single point, 3 runs (162 atoms): 834 to 1,563 s each on 16 vCPUs (Intel Xeon)."]}